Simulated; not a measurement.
{"formula": "La6RuIr2Br3", "space_group": "C2/m", "property": "electric field gradients and quadrupole couplings", "method": {"name": "r²SCAN+rVV10", "program": "dft", "known_error": "These runs use's own PAW data, which differ from the ground state's."}, "notes": ["The gradients are for atoms at rest. Vzz is the tensor's principal value of largest size. A coupling is the size of eQVzz/h, for the isotope's tabulated quadrupole moment Q (Stone, IAEA, INDC(NDS)-0833, 2021). A site's number counts its element's sites in the structure's order.", "Spin–orbit coupling is left out, which can move the gradients at and beside Ir. In our tests it moved some heavy elements' by next to nothing, and Bi's in Bi₂Se₃ by over half."], "caution": "Some of these results are doubtful; see the notes after them.", "structure": {"cell": {"a": 19.717, "b": 4.154, "c": 9.152, "beta": 111.02}, "sites": [["La", "4i", 0.1528, 0, 0.1096], ["La", "4i", 0.1777, 0, 0.5537], ["La", "4i", 0.4901, 0, 0.7825], ["Ru", "2a", 0, 0, 0], ["Ir", "4i", 0.3331, 0, 0.6656], ["Br", "2c", 0, 0, 0.5], ["Br", "4i", 0.3337, 0, 0.1661]], "relaxed_in": "r²SCAN+rVV10", "starting_structure": "a calculated one from the Alexandria database"}, "values": {"sites": {"La1": {"Vzz_1e21_V_per_m2": 2.31, "asymmetry": 0.75, "isotope": "139La", "quadrupole_coupling_size_MHz": 11.5, "highest_NQR_line_MHz": 2.31}, "La2": {"Vzz_1e21_V_per_m2": -2.07, "asymmetry": 0.08, "isotope": "139La", "quadrupole_coupling_size_MHz": 10.3, "highest_NQR_line_MHz": 2.21}, "La3": {"Vzz_1e21_V_per_m2": -2.05, "asymmetry": 0.1, "isotope": "139La", "quadrupole_coupling_size_MHz": 10.2, "highest_NQR_line_MHz": 2.19}, "Ru": {"Vzz_1e21_V_per_m2": -7.09, "asymmetry": 0.07, "isotope": "101Ru", "quadrupole_coupling_size_MHz": 78.9, "highest_NQR_line_MHz": 23.6}, "Ir": {"Vzz_1e21_V_per_m2": -20.2, "asymmetry": 0.15, "Vzz_axis": "at 60° to its shortest bond (to La)", "isotope": "191Ir", "quadrupole_coupling_size_MHz": 398, "highest_NQR_line_MHz": 200}, "Br1": {"Vzz_1e21_V_per_m2": 2.02, "asymmetry": 0.37, "isotope": "79Br", "quadrupole_coupling_size_MHz": 15.0, "highest_NQR_line_MHz": 7.69}, "Br2": {"Vzz_1e21_V_per_m2": 2.44, "asymmetry": 0.26, "isotope": "79Br", "quadrupole_coupling_size_MHz": 18.2, "highest_NQR_line_MHz": 9.21}}}, "ground_state": {"method": "r²SCAN+rVV10", "program": "dft", "energy_above_hull_meV_per_atom": 0, "magnetic_order": "none"}, "notes_on_the_results": {"notes": ["At Ir, a coarser mesh of k-points changes the gradient by 5%.", "By Löwdin's projections in the DFT code, Ir's d orbitals hold 8.13 electrons, and dxy + dx²−y² − (dxz + dyz)/2 − dz² is −0.02, with z along the axis of Vzz. These counts move charge from anions to cations, so they compare only between sites with like neighbours, and to about 0.03 electron. A positive imbalance makes Vzz more positive, but uneven p orbitals, which aren't counted, often outweigh it.", "The gradient at Ir is less sure than the known error says.", "At La1, La2, La3, Ru, Br1 and Br2, a coarser mesh of k-points may change the gradient by up to a quarter, or by 0.04 × 10²¹ V/m² where it is small."]}, "run_times": {"this_property": ["r²SCAN+rVV10 single point with electric field gradients (12 atoms, 525 k-points): 2.5 min on 4 vCPUs (Intel Xeon).", "r²SCAN+rVV10 single point with electric field gradients on a coarser k-mesh as a check (12 atoms, 288 k-points): 2.8 min on 4 vCPUs (Intel Xeon).", "r²SCAN+rVV10 single point (12 atoms, 288 k-points): 67 s on 16 vCPUs (Intel Xeon).", "Together these used 39 vCPU-minutes."]}}